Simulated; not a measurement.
{"formula": "Li2CoRh2O6", "space_group": "C2/m", "property": "electric field gradients and quadrupole couplings", "method": {"name": "r²SCAN+U (U = 2.3 eV on Co)", "program": "dft", "known_error": "In our tests on 74 crystals, none a known magnet or with a U, 83 quadrupole couplings lay typically 10% from the measured ones, but small ones can be far off, and in four salts with nearly degenerate d orbitals Fe's Mössbauer splittings were mostly 1.6 to 3 times too large."}, "notes": ["The gradients are for atoms at rest. Vzz is the tensor's principal value of largest size. A coupling is the size of eQVzz/h, for the isotope's tabulated quadrupole moment Q (Stone, IAEA, INDC(NDS)-0833, 2021). A site's number counts its element's sites in the structure's order.", "The gradients are those of the magnetic state, whose order, uneven filling of the orbitals or slight distortion can give a site a gradient or an asymmetry that the structure's symmetry forbids. Where it makes a site's atoms differ, the largest is given. An NQR line leaves out the hyperfine field of that order, which would split it.", "The remaining notes are on the crystal's structure and ground state.", "r²SCAN+U can choose the wrong magnetic order, or give one to a crystal that really has none."], "caution": "Some of these results are doubtful; see the notes after them.", "values": {"sites": {"Li": {"Vzz_1e21_V_per_m2": 0.064, "asymmetry": 0.06, "isotope": "7Li", "quadrupole_coupling_size_MHz": 0.062, "highest_NQR_line_MHz": 0.031}, "Co": {"Vzz_1e21_V_per_m2": -2.97, "asymmetry": 0.08, "Vzz_axis": "towards a neighbouring O", "isotope": "59Co", "quadrupole_coupling_size_MHz": 30.2, "highest_NQR_line_MHz": 6.46}, "Rh": {"Vzz_1e21_V_per_m2": -8.61, "asymmetry": 0.07}, "O1": {"Vzz_1e21_V_per_m2": -4.86, "asymmetry": 0.04, "isotope": "17O", "quadrupole_coupling_size_MHz": 3.01, "highest_NQR_line_MHz": 0.901}, "O2": {"Vzz_1e21_V_per_m2": -4.03, "asymmetry": 0.83, "isotope": "17O", "quadrupole_coupling_size_MHz": 2.5, "highest_NQR_line_MHz": 0.679}}}, "structure": {"cell": {"a": 5.207, "b": 8.558, "c": 5.079, "beta": 108.67}, "sites": [["Li", "4g", 0, 0.1659, 0], ["Co", "2c", 0, 0, 0.5], ["Rh", "4h", 0, 0.342, 0.5], ["O", "4i", 0.2266, 0, 0.2715], ["O", "8j", 0.2257, 0.1662, 0.7114]], "relaxed_in": "r²SCAN+U (U = 2.3 eV on Co)", "starting_structure": "a calculated one from the Alexandria database"}, "ground_state": {"method": "r²SCAN+U", "program": "dft", "energy_above_hull_meV_per_atom": 49, "magnetic_order": "antiferromagnetic", "kind_of_order_is_decided_in_this_method": false}, "notes_on_the_results": {"notes": ["By Löwdin's projections, Co's d orbitals hold 7.29 electrons, and dxy + dx²−y² − (dxz + dyz)/2 − dz² is −0.02, with z along the axis of Vzz. These counts move charge from anions to cations, so they compare only between sites with like neighbours, and to about 0.03 electron. A positive imbalance makes Vzz more positive, but uneven p orbitals, which aren't counted, often outweigh it.", "Where the asymmetry is near 1, Vzz's sign and axis say little.", "The remaining notes are on the crystal's structure and ground state.", "The magnetic order is undecided, since the lowest states are too close to rank with confidence.", "The gap depends on the order: in r²SCAN+U and on the same k-points, another state, with a net moment of 1.0 μB per formula unit, has a gap that is 0.09 eV narrower.", "The crystal has moments on Rh, which has no U, and in our tests on such compounds the gap in r²SCAN+U was typically a third of HSE06's.", "The ground state leaves out spin–orbit coupling, which is strong on Rh, and can change or remove the moments, and with them the order and any gap."]}, "run_times": {"this_property": ["r²SCAN+U single point with electric field gradients (22 atoms, 196 k-points, spin-polarised): 32 s on 16 vCPUs (AMD EPYC).", "r²SCAN+U single point (22 atoms, 196 k-points, spin-polarised): 41 s on 16 vCPUs (AMD EPYC).", "Together these used 19 vCPU-minutes."]}}